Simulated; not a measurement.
{"formula": "Ag2AmBr8", "space_group": "C2/m", "property": "refractive index and optical absorption", "method": {"name": "r²SCAN+rVV10 by independent particles, moved to HSE06's gap, without excitons, local fields, phonons or spin–orbit coupling", "program": "dft", "known_error": "We have no test on magnets, and in our tests on 54 other crystals with direct gaps over 1.2 eV, it missed the refractive index measured below the gap by 3% on average."}, "notes": ["Spin–orbit coupling, which is left out, splits a partly filled f shell, and may change the gap and this spectrum markedly.", "The onsets share the error of HSE06's gap. We have no test on such magnets, and in our tests on four magnetic dioxides of actinides HSE06 missed the measured gap by 0.3 eV on average.", "The remaining notes are on the crystal's structure and ground state.", "Nearly all the compounds of Am from which the hull is built are copies of like elements' compounds, so a missing competing phase is likelier than usual.", "A partly filled 5f shell has several states in r²SCAN, and a calculation can end in one that is up to 0.1 eV per atom above the lowest, with another gap and another ranking of the magnetic orders. In our tests against measurement, r²SCAN bound trivalent americium too weakly, by about 0.8 eV for each Am atom, and tetravalent by 0.4. So it can make americium divalent where it really isn't.", "The ground state's moments on americium are the spins alone, without the orbital moments that spin–orbit coupling brings. In trivalent americium, the usual kind, the orbital moment cancels the spin, so americium may really have no moment.", "r²SCAN puts the filled 5f levels of americium too high and the empty ones too low, so the real gap may be much wider than r²SCAN's, as it was by 1.5 to 2 eV in our tests of three dioxides.", "r²SCAN+rVV10 can choose the wrong magnetic order, or give one to a crystal that really has none."], "caution": "Some of these results are doubtful; see the notes after them.", "values": {"refractive_index_at_long_wavelengths": 2.42, "electronic_permittivity": 5.87, "refractive_index_at_589_nm": 2.22, "refractive_index_at_589_nm_by_polarisation": {"nearly perpendicular to the ac plane": 1.85, "at 15° from a": 2.34, "at 35° from c": 2.46}, "birefringence_at_long_wavelengths": 0.397, "birefringence_at_589_nm": 0.612, "abbe_number": null, "onset_of_direct_absorption_at_1_per_μm_eV": 0.98, "onset_above_band_gap_eV": 0.15, "onset_of_direct_absorption_at_10_per_μm_eV": 1.08, "direct_absorption_at_589_nm_per_μm": 8.2, "efficiency_of_an_ideal_solar_cell_0.5_μm_thick_by_direct_absorption_percent": 25.3}, "structure": {"cell": {"a": 10.913, "b": 10.539, "c": 6.738, "beta": 110.46}, "sites": [["Ag", "4i", 0.1471, 0, 0.6112], ["Am", "2a", 0, 0, 0], ["Br", "4i", 0.254, 0, 0.3232], ["Br", "4i", 0.4279, 0, 0.8228], ["Br", "8j", 0.084, 0.193, 0.801]], "relaxed_in": "r²SCAN+rVV10", "starting_structure": "a guess, made by putting other elements into another crystal's structure, with its cell estimated from like compounds, by learned potentials and a fit to DFT's volumes"}, "ground_state": {"method": "r²SCAN+rVV10", "program": "dft", "energy_above_hull_meV_per_atom": 93, "magnetic_order": "antiferromagnetic"}, "notes_on_the_results": {"notes": ["Every transition is moved up by 0.62 eV, which makes the least direct gap 0.87 eV, as in HSE06. The band gap in HSE06 is 0.83 eV, and without phonons nothing is absorbed between the two.", "The transition across r²SCAN+rVV10's least direct gap is forbidden or nearly so: its Kane energy 2|p|²/m is under 0.01 eV. The first transition at that point whose mean Kane energy is 1 eV or more lies 2.87 eV higher.", "Some polarisation reaches 1 per μm at 0.93 eV, and at 1.03 eV all of them do, a spread of 0.10 eV. The first polarisation lies at 7° from b and the last at 55° from a, 78° apart. In between, the strongest absorption falls back to 1.2 per μm, at 0.98 eV.", "Up to 8 eV, the mean ε₂, smoothed by 0.1 eV, has 8 peaks, of which the lowest in energy and the most prominent are 4.1 at 1.2 eV, 3.8 at 2.9 eV, 3.1 at 5.6 eV and 3.7 at 7.7 eV.", "Light of 589 nm lies above the direct gap, so the index there is the real part of a complex one, which we haven't tested and which can change fast with the wavelength. The mean index rises by 0.1191 from 656 to 486 nm, for an Abbe number of 10.3, which doesn't count, since the crystal absorbs at or near those wavelengths.", "Sunlight (AM1.5G) offers 52.7 mA/cm² above the band gap of 0.83 eV, of which a film 500 nm thick on a mirror, with no reflection at its front, absorbs 50.1. With only the radiative loss of a perfect absorber with that gap, a film's efficiency would be 25.3%. That is as uncertain as the absorption near the edge.", "The shift exceeds the gap that it corrects, so the strength of the absorption near the edge is uncertain. Where that absorption is strong, the index is uncertain too, even at long wavelengths. In a magnet one shift for all transitions is crude, and those within an ion's own shell, which colour many such crystals, are missing. Local fields would lower the index and the absorption most for light polarised perpendicular to its layers. In our tests on four layered semiconductors, that index less the one within the layers was 0.2 to 0.6 too high, so a large birefringence may be half the real one, and a small one many times too small or of the wrong sign. With Am, spin–orbit coupling could lower the edge by anything from almost nothing to about 1.2 eV, and no value from this spectrum is corrected for that. If p, d or f levels of Am form a band edge, spin–orbit coupling mixes them, which can brighten a weak or forbidden transition, though not one that parity forbids, and can shrink the spread between polarisations. r²SCAN+rVV10 misplaces the f levels of Am, so the transitions from or to them are unreliable."]}, "run_times": {"this_property": ["HSE06 single point with band energies, 3 runs (22 atoms, 12 k-points, bands at 7 k-points, spin-polarised): 15 to 21 min each on 32 vCPUs (Intel Xeon), summing to 55 min.", "PBEsol+U single point, 2 runs (22 atoms, 6 k-points, spin-polarised): 49 to 80 s each on 4 vCPUs (Intel Xeon).", "PBEsol+U single point (22 atoms, 6 k-points, spin-polarised): 1.8 min on 16 vCPUs (Intel Xeon).", "PBEsol+U search for the lowest filling of the orbitals (22 atoms, 6 k-points, spin-polarised, light settings): 6.1 min on 4 vCPUs (Intel Xeon).", "r²SCAN+rVV10 single point with independent-particle optics, 2 runs (22 atoms, 72 k-points, spin-polarised): 4.0 min (1 k-point for the optics, 54 empty bands) and 48 min (149 empty bands, k·p interpolation between the k-points) on 16 vCPUs (Intel Xeon).", "Together these used 44 vCPU-hours."]}}